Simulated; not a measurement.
{"formula": "La3NBr6", "space_group": "Pbca", "property": "effective masses", "method": {"name": "r²SCAN+rVV10 without spin–orbit coupling or phonons, as the bare bands' conductivity masses, averaged over each edge's carriers at 300 K", "program": "The DFT code and BoltzTraP2 26.3.1"}, "notes": ["A carrier's mass is the harmonic mean over directions.", "The distance to the next band is the least at one k-point, among the states within 0.1 eV of the edge.", "A density-of-states mass gives the effective density of states at 300 K, and can lie under the conductivity mass where a band isn't parabolic.", "The remaining notes are on the crystal's structure and ground state.", "The gap of a halide in r²SCAN+rVV10 is typically 25 to 35% too narrow, by our tests."], "caution": "Some of these results are doubtful; see the notes after them.", "values": {"electron_mass_mₑ": 14, "electron_masses_by_direction_mₑ": {"along b": 10, "along a": 12, "along c": 30}, "electron_density_of_states_mass_mₑ": 11, "effective_density_of_conduction_states_at_300_K_per_cm3": 9e+20, "conduction_bottom_at": "Γ", "distance_to_the_next_conduction_band_eV": 0.0, "hole_mass_mₑ": 3.4, "hole_masses_by_direction_mₑ": {"along c": 1.7, "along a": 3.8, "along b": 34}, "hole_density_of_states_mass_mₑ": 3.8, "effective_density_of_valence_states_at_300_K_per_cm3": 1.9e+20, "valence_top_at": "Γ", "distance_to_the_next_valence_band_eV": 0.0}, "structure": {"cell": {"a": 11.222, "b": 11.807, "c": 17.137}, "sites": [["La", "8c", 0.01, 0.2187, 0.0504], ["La", "8c", 0.1368, 0.0206, 0.4407], ["La", "8c", 0.1549, 0.0385, 0.6734], ["N", "8c", 0.0491, 0.0918, 0.5599], ["Br", "8c", 0.035, 0.6874, 0.1247], ["Br", "8c", 0.1041, 0.5887, 0.7744], ["Br", "8c", 0.1306, 0.5611, 0.3383], ["Br", "8c", 0.1403, 0.5318, 0.5545], ["Br", "8c", 0.1653, 0.2101, 0.1914], ["Br", "8c", 0.2429, 0.2163, 0.9531]], "relaxed_in": "r²SCAN+rVV10", "starting_structure": "a calculated one from the Materials Project"}, "ground_state": {"method": "r²SCAN+rVV10", "program": "dft", "energy_above_hull_meV_per_atom": 0, "magnetic_order": "none"}, "notes_on_the_results": {"notes": ["The interpolation failed our checks on a uniform k-mesh of 24 points, so these masses are from one of 72, with any finer points near the band edges."], "on_the_method": {"known_error": "We have no test on bands as narrow as its electrons' and holes', whose masses depend strongly on the functional, and whose real carriers often hop as small polarons."}}, "run_times": {"this_property": ["r²SCAN+rVV10 single point with band energies, 22 runs (80 atoms, 4 k-points): from 32 s (bands at 2 k-points) to 28 min (bands at 160 k-points) on 16 vCPUs (Intel Xeon), summing to 4.5 h.", "BoltzTraP2, band interpolation and Boltzmann transport, 2 runs (80 atoms, 96 bands): 9 s (231 irreducible k-points) and 31 s (989 irreducible k-points) on 4 vCPUs.", "Together these used 71 vCPU-hours."]}}